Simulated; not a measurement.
{"formula": "C14H6CrO6S", "space_group": "P-1", "property": "effective masses", "method": {"name": "r²SCAN+rVV10 without spin–orbit coupling or phonons, as the bare bands' conductivity masses, averaged over each edge's carriers at 300 K", "program": "The DFT code and BoltzTraP2 26.3.1"}, "notes": ["A carrier's mass is the harmonic mean over directions.", "The distance to the next band is the least at one k-point, among the states within 0.1 eV of the edge.", "A density-of-states mass gives the effective density of states at 300 K, and can lie under the conductivity mass where a band isn't parabolic.", "Values are capped at 50 mₑ. A heavier mass is only rough, and the interpolation's noise can make it far too light.", "Coordinates of k are in the reciprocal axes of the conventional cell."], "caution": "The crystal's structure or ground state is in some doubt; see the notes after the results.", "structure": {"cell": {"a": 6.668, "b": 9.332, "c": 11.113, "alpha": 94.12, "beta": 99.63, "gamma": 99.45}, "sites": [["Cr", "2i", 0.1726, 0.1984, 0.3782], ["H", "2i", 0.138, 0.1761, 0.9068], ["H", "2i", 0.1839, 0.402, 0.8021], ["H", "2i", 0.2695, 0.679, 0.8221], ["H", "2i", 0.3584, 0.9122, 0.9567], ["H", "2i", 0.3646, 0.6755, 0.2755], ["H", "2i", 0.4127, 0.9102, 0.1826], ["C", "2i", 0.1105, 0.8847, 0.6602], ["C", "2i", 0.0928, 0.3824, 0.3672], ["C", "2i", 0.1815, 0.2831, 0.9579], ["C", "2i", 0.173, 0.2172, 0.5437], ["C", "2i", 0.2068, 0.4074, 0.9011], ["C", "2i", 0.207, 0.2905, 0.0875], ["C", "2i", 0.2578, 0.0163, 0.3971], ["C", "2i", 0.2614, 0.5461, 0.9718], ["C", "2i", 0.2895, 0.5491, 0.1], ["C", "2i", 0.2893, 0.6797, 0.921], ["C", "2i", 0.3443, 0.678, 0.1771], ["C", "2i", 0.3412, 0.8094, 0.9967], ["C", "2i", 0.3696, 0.8083, 0.1241], ["C", "2i", 0.4472, 0.3011, 0.3985], ["O", "2i", 0.0459, 0.4953, 0.3653], ["O", "2i", 0.1751, 0.2265, 0.6482], ["O", "2i", 0.263, 0.4216, 0.1539], ["O", "2i", 0.285, 0.928, 0.6883], ["O", "2i", 0.3092, 0.9064, 0.4117], ["O", "2i", 0.3908, 0.6293, 0.5905], ["S", "2i", 0.1668, 0.1422, 0.162]], "relaxed_in": "r²SCAN+rVV10", "starting_structure": "a measured one from the Crystallography Open Database"}, "values": {"electron_mass_mₑ": 9.8, "electron_masses_by_direction_mₑ": {"at 3° from b": 4.5, "at 6° from a": 13, "normal to the ab plane": "over 50"}, "electron_density_of_states_mass_mₑ": 8.9, "effective_density_of_conduction_states_at_300_K_per_cm3": 6.7e+20, "conduction_bottom_at": "near k = (0.18, 0.46, −0.45)", "distance_to_the_next_conduction_band_eV": 0.06, "hole_mass_mₑ": 14, "hole_masses_by_direction_mₑ": {"at 10° from a": 7.9, "at 23° from [01−1]": 15, "at 15° from [011]": 46}, "hole_density_of_states_mass_mₑ": 7.2, "effective_density_of_valence_states_at_300_K_per_cm3": 4.9e+20, "valence_top_at": "zone-boundary point k = (0, 0.5, 0)", "distance_to_the_next_valence_band_eV": 0.01}, "ground_state": {"method": "r²SCAN+rVV10", "program": "dft", "energy_above_hull_meV_per_atom": 350, "magnetic_order": "none"}, "notes_on_the_results": {"notes": ["The conduction band comes within 0.02 eV of its bottom at the zone-boundary point k = (0, 0.5, 0) too.", "Electrons, whose edge lies at a point near k = (0.18, 0.46, −0.45): 4.49 mₑ at 3° from b, 13.2 at 6° from a and 120 normal to the ab plane, with a harmonic mean of 9.79. Their band comes within 0.02 eV of that edge at the zone-boundary point k = (0, 0.5, 0), where the gap counts as direct. Their density-of-states mass, with all bands and valleys, is 8.93 mₑ. At the edge's own wavevector, the next band lies 0.24 eV higher. Among the states within 0.1 eV of the edge, that vertical distance falls to about 0.06 eV.", "The remaining notes are on the crystal's structure and ground state.", "The crystal's relaxation moved far from the starting structure.", "Its volume ends 7% smaller than in the measured structure from which it began. The calculation leaves out thermal and zero-point expansion.", "In our tests on crystals of molecules, so narrow a gap in r²SCAN+rVV10 was typically 25 to 40% narrower than HSE06's."], "on_the_method": {"known_error": "We have no test on crystals of molecules or on bands as narrow as its electrons' and holes', whose masses depend strongly on the functional, and whose real carriers often hop as small polarons."}}, "run_times": {"this_property": ["r²SCAN+rVV10 single point with band energies, 5 runs (56 atoms, 16 k-points): from 16 s (bands at 1 k-point) to 2.0 min (bands at 320 k-points) on 16 vCPUs (Intel Xeon), summing to 6.2 min.", "BoltzTraP2, band interpolation and Boltzmann transport (56 atoms, 6 bands, 297 irreducible k-points): 2 s on 4 vCPUs (Intel Xeon).", "Together these used 1.7 vCPU-hours."]}}